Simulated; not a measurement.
{"material": "amorphous Al₇₆Hf₁₅Si₉ oxide", "nominal_atomic_percent": {"Al": 29.01, "Hf": 5.73, "O": 61.83, "Si": 3.44}, "how_its_cells_were_made": "The learned potential PET-MAD-S 1.6 cooled 6 melts of about 99 atoms (starting temperature 3000 to 3500 K) at 67 to 78 K/ps, with its pressure corrected to DFT's, to 45% of their starting temperature, and then to 300 K in a few ps. VASP, in r²SCAN+rVV10 without spin, then relaxed each glass's atoms and volume at 0 K. Springs kept the hot anions from pairing. So fast a quench leaves more disorder than a real glass has, and the composition may really crystallise or unmix.", "cell": "Number 4 of 6. One cell's values scatter about the glass's.", "atoms_in_the_cell": {"Al": 28, "Hf": 6, "O": 60, "Si": 3}, "structure": {"method": "A learned potential's quench, last relaxed in r²SCAN+rVV10 by our DFT code.", "cubic_cell_side_angstrom": 10.2, "positions_angstrom": {"Al": [[8.29, 2.6, 7.28], [0.7, 6.01, 1.02], [5.28, 0.05, 3.79], [4.84, 7.43, 2.85], [0.32, 1.0, 7.97], [1.48, 6.46, 6.95], [3.33, 5.59, 9.17], [5.36, 5.86, 5.41], [7.19, 7.65, 7.04], [4.74, 0.93, 8.48], [0.96, 0.55, 3.47], [3.1, 5.16, 1.98], [7.58, 9.94, 9.51], [9.85, 3.01, 2.62], [0.9, 1.43, 0.67], [3.04, 1.47, 5.98], [3.75, 3.82, 7.13], [8.18, 0.4, 2.71], [0.85, 5.26, 3.72], [9.11, 5.23, 8.44], [8.47, 4.77, 4.57], [5.76, 1.31, 0.89], [0.7, 3.7, 6.21], [8.14, 2.45, 10.04], [8.04, 10.01, 6.49], [1.12, 9.22, 6.46], [4.3, 8.5, 6.5], [0.24, 8.62, 9.4]], "Hf": [[7.59, 6.91, 0.04], [2.37, 7.69, 4.28], [3.41, 2.52, 3.19], [7.98, 7.6, 3.69], [6.39, 2.73, 4.81], [6.45, 4.62, 1.89]], "O": [[4.21, 6.76, 4.39], [6.05, 8.6, 3.2], [1.73, 2.54, 9.73], [2.24, 1.29, 4.4], [0.22, 5.13, 7.24], [10.06, 2.44, 7.05], [8.91, 9.03, 2.84], [4.58, 1.75, 4.82], [7.87, 3.79, 5.94], [4.68, 0.92, 2.31], [3.5, 9.19, 0.17], [1.06, 9.21, 4.6], [1.47, 6.15, 5.19], [6.68, 2.87, 0.84], [0.02, 3.87, 4.57], [3.66, 3.52, 1.3], [6.51, 5.33, 0.01], [8.3, 3.69, 8.72], [0.73, 0.15, 9.51], [2.28, 5.46, 0.37], [2.6, 8.0, 6.38], [9.55, 1.32, 3.39], [4.28, 9.47, 5.07], [8.65, 1.21, 8.79], [0.7, 7.88, 7.82], [1.24, 7.85, 0.5], [4.21, 1.99, 7.28], [6.87, 5.83, 4.53], [1.42, 2.19, 2.27], [4.7, 5.96, 1.93], [6.14, 8.47, 10.1], [5.52, 7.21, 6.61], [7.3, 1.4, 6.39], [9.58, 6.0, 10.0], [7.82, 8.46, 5.57], [2.57, 4.35, 3.47], [9.75, 10.0, 6.83], [8.79, 8.66, 9.89], [7.41, 0.44, 1.12], [1.46, 10.05, 1.82], [2.36, 3.2, 6.22], [9.39, 6.22, 4.11], [0.16, 4.67, 2.1], [1.67, 6.53, 2.64], [1.93, 0.49, 7.05], [2.85, 5.49, 7.5], [6.23, 0.91, 9.32], [4.51, 9.38, 8.08], [7.25, 9.2, 7.84], [4.25, 6.99, 9.17], [3.32, 8.37, 2.5], [5.33, 3.6, 3.29], [7.92, 6.47, 8.06], [4.1, 1.52, 10.04], [3.94, 3.93, 8.99], [6.88, 0.91, 3.85], [7.99, 3.69, 3.19], [7.56, 6.47, 1.99], [5.08, 4.28, 6.06], [9.51, 2.29, 0.94]], "Si": [[3.26, 2.89, 10.06], [4.64, 8.46, 9.49], [2.35, 8.84, 1.24]]}}, "density": {"method": "The volume that VASP's r²SCAN+rVV10 gave after the learned potential's quench.", "known_error": "It was 4% from the measured density (root mean square) in 45 oxide glasses and dense films.", "g_per_cm3": 4.49}, "thermal_conductivity": {"method": "Calculated by the harmonic theory of Allen and Feldman, in r²SCAN+rVV10 without spin, by our plane-wave PAW DFT code. That relaxed the cell's atoms again at its volume, to 0.003 eV/Å, and found its force constants by perturbation theory, at 500 eV and Γ. They were interpolated to 4×4×4 wavevectors, with the long-ranged forces of the Born charges. A mode's diffusivity sums its couplings to the others by the heat flux, and we gave that sum's delta function a Gaussian's standard deviation of 1.5 meV, which is four spacings of the lower half of the modes. The modes have Bose–Einstein statistics, and the structure is frozen at every temperature. Anharmonicity, the long free paths of sound waves, any electrons' heat and a film's interfaces are left out.", "known_error": "It usually reads low, and it failed its check on films. For about 55 bulk oxide glasses at room temperature, it gave a median 0.8 of the measured value, and 0.65 to 1.1 for eight in ten. About a quarter of those were measured as diffusivities, which we multiplied by our own heat capacities. For 19 oxide and nitride films the median was 0.8 too, but that range was 0.5 to 1.6, and it predicted the changes between one laboratory's films no better than assuming none. In–Zn and In–Ga–Zn oxides read 0.45 to 0.75, and no oxide of Hf or Zr could be checked. Other temperatures are nearly unchecked, and the cold values can be much lower still, as Si₃N₄'s was at 100 K.", "at_300_k_w_per_m_k": 1.17, "along_x_y_and_z_at_300_k_w_per_m_k": [1.01, 1.29, 1.2], "by_temperature_w_per_m_k": {"100 K": 0.428, "150 K": 0.688, "200 K": 0.895, "250 K": 1.05, "300 K": 1.17, "400 K": 1.32, "500 K": 1.4, "600 K": 1.46}}, "dielectric_response": {"method": "Perturbation theory in r²SCAN+rVV10 by our DFT code, on a shifted 2×2×2 mesh, with the ions' part from the harmonic modes at Γ. One soft mode can dominate that part in a cell.", "known_error": "These weren't themselves checked against measurements. In 356 oxide cells both constants were a median 2% above those of a method in VASP, whose static constant erred by about 25% against measured oxides. That one was 1.6 to 1.8 times too high for five of nine films with much La or Zr, and only 0.4 to 0.6 of the four highest measured constants, those of Nb₂O₅, SrTa₂O₆, LaLuO₃ and a bismuth borate.", "electronic_dielectric_constant": 3.09, "static_dielectric_constant": 10.6, "mean_born_charges_e": {"Al": 2.86, "Hf": 4.53, "O": -1.95, "Si": 3.34}}, "run_times": ["r²SCAN+rVV10 relaxation, perturbation theory with a field and Allen–Feldman sums in our DFT code (97 atoms): 434 s on 16 vCPUs (AMD EPYC)."]}